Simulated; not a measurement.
{"material": "amorphous Be₀.₅Hf₀.₅O₀.₉₁N₀.₃₉ on GaN", "family": "amorphous insulators on GaN and silicon carbide", "design": {"channel": "GaN", "host": "Be", "guest": "Hf", "share": 0.5, "nitrogen": 0.3}, "what": "band alignment of amorphous Be₀.₅Hf₀.₅O₀.₉₁N₀.₃₉ on GaN(0001)", "method": "The line-up is the mean of 10 stacks in r²SCAN, and the insulator's edges are the median of 6 vibrating cells in dielectric-dependent PBE0. All were quenched with the learned potential PET-MAD. The channel's edges are HSE06's, with spin–orbit coupling. The code is our DFT code, but for the channel's lattice and spin–orbit shift and the permittivity, which are VASP's. The interfaces are abrupt, with no interlayer. A stack has a gap if r²SCAN gives it over 0.3 eV at its one k-point. The others are averaged in, and the barriers are unsound if they are the majority. The optical permittivity is from r²SCAN in VASP.", "check_against_measurements": {"summary": "Barriers for holes were compared with 18 photoemission values from three groups, mostly of simple oxides on GaN. A change of insulator within one group's values was 0.63 eV off, against 1.03 eV for predicting no change, but among the metal oxides alone it was hardly better than predicting no change. Barriers for electrons failed the same check (1.6 eV off, no better than no change), and oxynitrides, the interface's own dipole and the other properties are unchecked.", "properties": {"barrier for holes": {"bar": "missed, with an error in a change of 0.63 eV, where 0.5 was allowed and predicting no change gives 1.03", "least_change_taken_as_resolved": "0.65 eV"}}, "failed": {"barrier for electrons": "an error in a change of 1.63 eV, against a bar of 0.50 and 1.60 for predicting no change"}}, "known_limit": "Against 12 measured cases on GaN and SiC, ten of this method's conduction edges were within about 0.8 eV, as often high as low. MgO's was about 3 eV too low, and that of an oxide of Al and Ti 1.5 eV too high. So a change in the barrier for electrons between insulators was no better than predicting none.", "caveats": ["By our own rule, a cell is partly crystallised if its cations' strongest Bragg peak is over half a perfect crystal's. Glassy ones have 0.15 to 0.4 of it, and some lie between.", "The hybrid's gaps of these glasses can miss those of real films by about 2 eV either way. Silica's is 9.9 eV against a measured 8.9 (Afanas'ev and Stesmans, 2000), and MgO's barriers on GaN are 2.3 eV for holes and 0.1 for electrons, against a measured 1.2 and 2.8 (Supardan and colleagues, 2019)."], "against_photoemission": "This very pair wasn't compared. In the check's HfO₂ on GaN, the barrier for holes is 0.31 eV above the median of 2 series of measurements (whose values span 1.3 eV). Nitrogen moves the valence edge, and this design may miss by another amount.", "percent_of_stacks_with_a_gap": 100.0, "channel_gap_ev": 3.154, "values": {"electron_barrier_ev": 1.538, "hole_barrier_ev": 0.094, "insulator_gap_ev": 4.786, "density_g_cm3": 7.289, "optical_permittivity": 4.401}, "standard_errors_of_sampling": {"electron_barrier_ev": 0.148, "hole_barrier_ev": 0.103, "insulator_gap_ev": 0.12, "density_g_cm3": 0.093, "optical_permittivity": 0.043}, "partly_crystallised_but_counted_with_the_rest": {"stacks": "0 of 10", "cells_of_the_glass": "0 of 6"}, "definitions": "The barrier for holes is the channel's valence edge less the insulator's, and that for electrons is the insulator's conduction edge less the channel's. By our own rule, the glass's valence edge passes over one filled level for every 20 anions, which in oxides usually puts it 0.2 to 0.7 eV under the highest, and with nitrogen can put it further. Its conduction edge passes over up to as many empty levels that are spread over fewer than ten atoms.", "run_times": ["r²SCAN and HSE06 on the channel's crystal in our DFT code (4 atoms): 11 s on 16 vCPUs (Intel Xeon).", "melt, quench and vibrations of the glass with PET-MAD, 6 runs (120 atoms): 2,384 to 2,789 s each on 4 vCPUs (AMD EPYC).", "r²SCAN relaxation of the glass in our DFT code, 6 runs (120 atoms): 161 to 2,088 s each on 16 vCPUs (AMD EPYC, Intel Xeon).", "levels of the glass in our DFT code, once with HSE06 and twice with dielectric-dependent PBE0, 6 runs (120 atoms): 482 to 999 s each on 16 vCPUs (AMD EPYC, Intel Xeon).", "melt and quench of the insulator on the channel with PET-MAD, 10 runs (305 atoms): 638 to 2,749 s each on 16 vCPUs (AMD EPYC, Intel Xeon).", "r²SCAN relaxation of the stack in our DFT code, 10 runs (395 atoms): 361 to 945 s each on 16 vCPUs (AMD EPYC, Intel Xeon)."]}